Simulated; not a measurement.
{"formula": "TiCu2P2", "space_group": "P6_3/mmc", "property": "plasma frequency and Fermi velocity", "method": {"name": "r²SCAN", "program": "The DFT code and BoltzTraP2 26.3.1", "known_error": "In our tests on 28 metals, its plasma frequencies missed the measured ones by 13% in the median and were mostly too high, most of all in the magnets Fe and FeSn, at 1.7 and 2.6 times the measured."}, "notes": ["BoltzTraP2 interpolated the bands from 600 irreducible k-points. The sums over the Fermi surface are at 300 K, without spin–orbit coupling. The plasma frequency is Drude's, unscreened. All electrons are taken to have one mean free path λ, which isn't calculated. Correlations that make electrons heavier are left out.", "These are the figures of the magnetic order that is given, and can change much with that order."], "caution": "The crystal's structure or ground state is in some doubt; see the notes after the results.", "structure": {"cell": {"a": 3.72, "c": 11.963}, "sites": [["Ti", "2b", 0, 0, 0.25], ["Cu", "4f", "1/3", "2/3", 0.0698], ["P", "4f", "1/3", "2/3", 0.6294]], "relaxed_in": "r²SCAN", "starting_structure": "a calculated one from the Open Quantum Materials Database"}, "values": {"plasma_frequency_eV": 1.88, "rms_fermi_velocity_1e5_m_per_s": 2.26, "resistivity_times_mean_free_path_1e-16_ohm_m2": 33.3, "lowest_plasma_frequency_eV": 1.55, "highest_plasma_frequency_eV": 2.03, "resistivity_times_mean_free_path_along_best_axis_1e-16_ohm_m2": 27.3, "resistivity_times_mean_free_path_along_worst_axis_1e-16_ohm_m2": 59.2}, "ground_state": {"method": "r²SCAN", "program": "dft", "energy_above_hull_meV_per_atom": 67, "magnetic_order": "antiferromagnetic", "kind_of_order_is_decided_in_this_method": false}, "notes_on_the_results": {"notes": ["The plasma frequency is 2.03 eV in the ab plane and 1.55 along c, with a root mean square of 1.88. On their own k-mesh, these sums have 0.38 states per eV and atom at the Fermi level.", "The resistivity times λ is 27.3 × 10⁻¹⁶ Ω m² in the ab plane and 59.2 along c, with a harmonic mean of 33.3.", "The remaining notes are on the crystal's structure and ground state.", "The crystal lies 67 meV per atom above another structure of this formula, one built by analogy with a form of HfCu₂P₂, in space group P-3m1.", "The magnetic order is undecided, since the lowest states are too close to rank with confidence. DFT often gives a metal weak moments that the real one lacks, so this one's may not be real."]}, "run_times": {"this_property": ["r²SCAN single point with band energies, 8 runs (20 atoms, 507 k-points, spin-polarised): from 42 s (bands at 40 k-points) to 3.1 min (bands at 320 k-points) on 16 vCPUs (Intel Xeon), summing to 14 min.", "BoltzTraP2, band interpolation and Boltzmann transport, 4 runs (20 atoms, 16 bands): from 4 s (40 irreducible k-points) to 6 s (600 irreducible k-points) on 4 vCPUs (AMD EPYC), summing to 18 s.", "Together these used 3.7 vCPU-hours."]}}